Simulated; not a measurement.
{"formula": "Ba(OH)2·3H2O", "space_group": "Pnma", "property": "Seebeck coefficient against doping and temperature", "of": {"carriers": "electrons"}, "method": {"name": "Boltzmann equation at a constant relaxation time, on HSE06's bands with spin–orbit coupling, as our own script fitted them to its levels and r²SCAN's", "program": "The DFT code and BoltzTraP2 26.3.1", "known_error": "In our only tests with gaps over 1 eV in r²SCAN, on three oxides and TiCoSb, whose gaps reach 2.2 eV, it fell short of all 14 measured coefficients, typically by a third. Our checks add no k-points between the lines that a note describes, so a value can occasionally be off by several times what they show, above all where many bands cross near an edge, as in a supercell."}, "notes": ["Each mass is that of one parabolic band with as many electrons and the same conductivity or Seebeck coefficient.", "The values without an axis are for grains of all orientations side by side.", "While one sign of carrier conducts, the coefficient depends on how the relaxation time changes with energy, and not on its length. The second set of values has scattering in proportion to the density of states, which in doped crystals missed measurements by more, nearly always falling short, and sometimes had the wrong sign.", "The highest power factor is sought among the dopings of 10¹⁷ to 10²¹ per cm³ that give the coefficient the carriers' own sign, and leave the Fermi level within 0.5 eV of the gap.", "Doping only moves the Fermi level in the static crystal's bands, which is crude at 10²¹ per cm³. Phonon drag and polarons are left out, and whether the crystal can be so doped or so heated isn't calculated.", "The remaining notes are on the crystal's structure and ground state.", "The gap in r²SCAN+rVV10 is typically 20 to 30% too narrow, by our tests."], "caution": "Some of these results are doubtful; see the notes after them.", "values": {"net_doping_per_cm3": [1e+18, 1e+19, 1e+20, 1e+21], "seebeck_coefficient_microvolt_per_K": {"300 K": [-393, -203, -63, null], "600 K": [-483, -288, -116, null], "900 K": [-536, -340, -157, null]}, "seebeck_coefficient_with_scattering_by_density_of_states_microvolt_per_K": {"300 K": [-348, -163, -41, null], "600 K": [-436, -243, -82, null], "900 K": [-488, -292, -116, null]}, "seebeck_coefficient_by_axis_microvolt_per_K": {"a": {"300 K": [-393, -203, -64, null], "600 K": [-483, -288, -116, null], "900 K": [-536, -339, -157, null]}, "b": {"300 K": [-393, -203, -63, null], "600 K": [-483, -288, -117, null], "900 K": [-537, -340, -159, null]}, "c": {"300 K": [-392, -203, -63, null], "600 K": [-482, -287, -116, null], "900 K": [-536, -339, -156, null]}}, "conductivity_over_relaxation_time_1e18_per_ohm_m_s": {"300 K": [0.061, 0.6, 5.8, null], "600 K": [0.059, 0.59, 5.7, null], "900 K": [0.058, 0.58, 5.6, null]}, "conductivity_over_relaxation_time_by_axis_1e18_per_ohm_m_s": {"a": {"300 K": [0.061, 0.61, 5.9, null], "600 K": [0.06, 0.59, 5.8, null], "900 K": [0.058, 0.58, 5.7, null]}, "b": {"300 K": [0.061, 0.61, 5.9, null], "600 K": [0.06, 0.6, 5.8, null], "900 K": [0.059, 0.59, 5.7, null]}, "c": {"300 K": [0.06, 0.6, 5.7, null], "600 K": [0.058, 0.58, 5.6, null], "900 K": [0.057, 0.57, 5.5, null]}}, "fermi_level_above_the_conduction_band_bottom_eV": {"300 K": [-0.05, 0.02, 0.16, null], "600 K": [-0.16, -0.03, 0.15, null], "900 K": [-0.29, -0.1, 0.13, null]}, "conductivity_mass_in_electron_masses": {"300 K": [0.46, 0.47, 0.48, null], "600 K": [0.47, 0.48, 0.49, null], "900 K": [0.49, 0.49, 0.5, null]}, "seebeck_mass_in_electron_masses": {"300 K": [0.46, 0.46, 0.46, null], "600 K": [0.46, 0.46, 0.47, null], "900 K": [0.46, 0.47, 0.47, null]}, "highest_power_factor_over_relaxation_time_1e10_W_per_m_K2_s": {"300 K": 2.8, "600 K": 7.8, "900 K": 14}, "doping_at_that_power_factor_per_cm3": {"300 K": 3e+19, "600 K": 8e+19, "900 K": 1e+20}, "seebeck_coefficient_at_that_power_factor_microvolt_per_K": {"300 K": -134, "600 K": -133, "900 K": -134}, "gap_of_these_bands_eV": 6.74}, "structure": {"cell": {"a": 7.527, "b": 11.192, "c": 5.876}, "sites": [["Ba", "4c", 0.0337, 0.25, 0.078], ["O", "4c", 0.3946, 0.25, 0.9733], ["O", "8d", 0.0586, 0.0784, 0.7561], ["O", "8d", 0.2273, 0.0971, 0.3673], ["H", "8d", 0.0391, 0.5225, 0.2592], ["H", "8d", 0.0482, 0.6801, 0.396], ["H", "8d", 0.1686, 0.0839, 0.5196], ["H", "8d", 0.1965, 0.525, 0.8348]], "relaxed_in": "r²SCAN+rVV10", "starting_structure": "a measured one from the Crystallography Open Database"}, "ground_state": {"method": "r²SCAN+rVV10", "program": "dft", "energy_above_hull_meV_per_atom": 0, "magnetic_order": "none"}, "notes_on_the_results": {"notes": ["The bands are r²SCAN's, corrected by a fit to HSE06's own levels at 35 k-points. Near the edges the fit misses a point that is left out of it by about 3 meV, on average.", "The bands have a gap of 6.74 eV, against a gap of 5.58 eV in r²SCAN with spin–orbit coupling.", "Within 0.3 eV of their bottom, the conduction bands have minima at Γ (one valley).", "The sums count the calculated bands' states within 1.2 eV of the band edges, with BoltzTraP2's limit on the Fermi function's argument (fd._FD_XMAX) set to 60. For the second set, our script finds the mean squared velocity at each energy in bins of 0.005 meV, on up to eight randomly shifted k-meshes.", "BoltzTraP2 interpolated the bands from 396 k-points that symmetry leaves distinct, and misses further points near the edges by about 1 meV. The crystal's lattice planes lie up to 11.2 Å apart, so each k-point near a band edge was put on a line of 16 across the zone, at right angles to those planes. As a check, the sums were repeated with lines of half as many, and with a Fourier series that is smoother from one line to the next, each time with other random shifts. That changes the given tables of Seebeck coefficients and conductivities by 2% or less, with a coefficient's size taken as at least 86 μV/K and at most 500.", "A null Seebeck coefficient at one doping is where the Fermi level would lie over 0.5 eV beyond the gap, which wasn't calculated."]}, "run_times": {"this_property": ["r²SCAN single point (56 atoms, 16 k-points): 19 s on 4 vCPUs (AMD EPYC).", "r²SCAN single point (56 atoms, 80 k-points): 10 s on 16 vCPUs (AMD EPYC).", "r²SCAN single point with band energies, 2 runs (56 atoms, 16 k-points): 8 s (bands at 4 k-points) and 24 s (bands at 58 k-points) on 16 vCPUs (AMD EPYC).", "r²SCAN+SOC single point with band energies, 5 runs (56 atoms, 16 k-points): from 31 s (bands at 5 k-points) to 89 s (bands at 24 k-points) on 16 vCPUs (Intel Xeon), summing to 4.5 min.", "Gaussian-process model of a hybrid's correction to the bands, 3 runs: 1 s each on 4 vCPUs (Intel Xeon), summing to 3 s.", "HSE06+SOC single point with band energies, 3 runs (56 atoms, 8 k-points, light settings): from 3.1 min to 4.4 min (both of those: bands at 9 k-points) on 32 vCPUs (Intel Xeon), summing to 11 min.", "r²SCAN+SOC single point with band energies, 4 runs (56 atoms, 16 k-points): from 86 s (bands at 79 k-points) to 8.9 min (bands at 80 k-points) on 16 vCPUs (Intel Xeon), summing to 13 min.", "BoltzTraP2, band interpolation and Boltzmann transport, 3 runs (56 atoms, 22 bands): from 38 s (214 irreducible k-points) to 43 s (396 irreducible k-points) on 4 vCPUs (AMD EPYC), summing to 2.0 min.", "BoltzTraP2, band interpolation and search for valleys (56 atoms, 22 bands, 85 irreducible k-points): 4 s on 4 vCPUs (AMD EPYC).", "Together these used 11 vCPU-hours."]}}